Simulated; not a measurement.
{"material": "amorphous Dy₀.₉Si₀.₁O₁.₅₅ on 4H-SiC", "family": "amorphous insulators on GaN and silicon carbide", "design": {"channel": "4H-SiC", "host": "Dy", "guest": "Si", "share": 0.1, "nitrogen": 0}, "what": "one periodic stack of amorphous Dy₀.₉Si₀.₁O₁.₅₅ and 4H-SiC(0001), with two interfaces", "formula": "Dy32C120H24O68Si124", "method": "Quenched from the melt with the learned potential PET-MAD, and partly relaxed in r²SCAN (our DFT code) with the channel's inner planes held. The barriers use this stack's line-up, HSE06 edges for the channel, and dielectric-dependent PBE0 edges for the vibrating glass. The channel is two mirrored halves, whose backs are capped with hydrogen and face each other across a gap.", "check_against_measurements": {"summary": "Barriers for holes were compared with 18 photoemission values from three groups, mostly of simple oxides on GaN. A change of insulator within one group's values was 0.63 eV off, against 1.03 eV for predicting no change, but among the metal oxides alone it was hardly better than predicting no change. Barriers for electrons failed the same check (1.6 eV off, no better than no change), and oxynitrides, the interface's own dipole and the other properties are unchecked.", "properties": {"barrier for holes": {"bar": "missed, with an error in a change of 0.63 eV, where 0.5 was allowed and predicting no change gives 1.03", "least_change_taken_as_resolved": "0.65 eV"}}, "failed": {"barrier for electrons": "an error in a change of 1.63 eV, against a bar of 0.50 and 1.60 for predicting no change"}}, "known_limit": "Against 12 measured cases on GaN and SiC, ten of this method's conduction edges were within about 0.8 eV, as often high as low. MgO's was about 3 eV too low, and that of an oxide of Al and Ti 1.5 eV too high. So a change in the barrier for electrons between insulators was no better than predicting none. Where our DFT code holds a lanthanide's 4f shell in the core, it uses pslibrary's PAW files with an added f projector. That projector was set by agreement with VASP, so a repeat in VASP isn't wholly independent.", "caveats": ["The learned potential treated Dy as Y. DFT has Dy with its 4f shell in the core, so the edges leave out any 4f levels.", "By our own rule, a cell is partly crystallised if its cations' strongest Bragg peak is over half a perfect crystal's. Glassy ones have 0.15 to 0.4 of it, and some lie between.", "The hybrid's gaps of these glasses can miss those of real films by about 2 eV either way. Silica's is 9.9 eV against a measured 8.9 (Afanas'ev and Stesmans, 2000), and MgO's barriers on GaN are 2.3 eV for holes and 0.1 for electrons, against a measured 1.2 and 2.8 (Supardan and colleagues, 2019)."], "quench_ps": 13.8, "partly_crystallised": false, "strongest_bragg_peak_of_the_cations": 0.446, "barriers_ev": {"electrons": -0.122, "holes": 2.61}, "r2scan_gap_at_one_k_point_ev": 2.274, "largest_force_left_ev_angstrom": 0.085, "structure_from_learned_potential": {"lattice_angstrom": [[9.228, 5.328, 0.0], [-9.228, 5.328, 0.0], [0.0, 0.0, 45.038]], "sites_fractional": [["Si", 0.0049, 0.5097, 0.6096], ["Si", 0.1771, 0.8432, 0.6075], ["Si", 0.9969, 1.0, 0.6094], ["Si", 0.1649, 0.3329, 0.6097], ["Si", 0.3326, 0.6649, 0.6088], ["Si", 0.3409, 0.1723, 0.6099], ["Si", 0.5021, 0.5015, 0.6097], ["Si", 0.6653, 0.8328, 0.6099], ["Si", 0.5049, 0.0085, 0.609], ["Si", 0.6744, 0.3427, 0.6071], ["Si", 0.8398, 0.6727, 0.609], ["Si", 0.8338, 0.1707, 0.6093], ["C", 0.1705, 0.6713, 0.5944], ["C", 0.341, 0.009, 0.594], ["C", 0.1685, 0.1675, 0.5963], ["C", 0.3336, 0.4987, 0.5952], ["C", 0.5004, 0.8362, 0.5959], ["C", 0.5035, 0.3377, 0.5947], ["C", 0.6691, 0.6689, 0.5955], ["C", 0.8315, 0.0016, 0.5953], ["C", 0.6703, 0.172, 0.5944], ["C", 0.84, 0.5078, 0.5941], ["C", 0.0048, 0.8384, 0.5947], ["C", 0.0015, 0.3381, 0.5957], ["Si", 0.167, 0.6671, 0.5527], ["Si", 0.3348, 0.0018, 0.5525], ["Si", 0.1671, 0.1666, 0.5534], ["Si", 0.3332, 0.4994, 0.553], ["Si", 0.5, 0.8339, 0.5532], ["Si", 0.5, 0.3338, 0.5528], ["Si", 0.6668, 0.6669, 0.5531], ["Si", 0.8326, 0.0, 0.5531], ["Si", 0.6672, 0.1673, 0.5526], ["Si", 0.8348, 0.5016, 0.5525], ["Si", 0.0005, 0.8341, 0.5528], ["Si", 0.0002, 0.3343, 0.5532], ["C", 0.1667, 0.5, 0.5387], ["C", 0.3333, 0.8333, 0.5387], ["C", 0.1667, 1.0, 0.5387], ["C", 0.3333, 0.3333, 0.5387], ["C", 0.5, 0.6667, 0.5387], ["C", 0.5, 0.1667, 0.5387], ["C", 0.6667, 0.5, 0.5387], ["C", 0.8333, 0.8333, 0.5387], ["C", 0.6667, 1.0, 0.5387], ["C", 0.8333, 0.3333, 0.5387], ["C", 0.0, 0.6667, 0.5387], ["C", 0.0, 0.1667, 0.5387], ["Si", 0.1667, 0.5, 0.4967], ["Si", 0.3333, 0.8333, 0.4967], ["Si", 0.1667, 1.0, 0.4967], ["Si", 0.3333, 0.3333, 0.4967], ["Si", 0.5, 0.6667, 0.4967], ["Si", 0.5, 0.1667, 0.4967], ["Si", 0.6667, 0.5, 0.4967], ["Si", 0.8333, 0.8333, 0.4967], ["Si", 0.6667, 1.0, 0.4967], ["Si", 0.8333, 0.3333, 0.4967], ["Si", 0.0, 0.6667, 0.4967], ["Si", 0.0, 0.1667, 0.4967], ["C", 0.1667, 0.6667, 0.4827], ["C", 0.3333, 0.0, 0.4827], ["C", 0.1667, 0.1667, 0.4827], ["C", 0.3333, 0.5, 0.4827], ["C", 0.5, 0.8333, 0.4827], ["C", 0.5, 0.3333, 0.4827], ["C", 0.6667, 0.6667, 0.4827], ["C", 0.8333, 0.0, 0.4827], ["C", 0.6667, 0.1667, 0.4827], ["C", 0.8333, 0.5, 0.4827], ["C", 0.0, 0.8333, 0.4827], ["C", 0.0, 0.3333, 0.4827], ["Si", 0.1667, 0.6667, 0.4407], ["Si", 0.3333, 0.0, 0.4407], ["Si", 0.1667, 0.1667, 0.4407], ["Si", 0.3333, 0.5, 0.4407], ["Si", 0.5, 0.8333, 0.4407], ["Si", 0.5, 0.3333, 0.4407], ["Si", 0.6667, 0.6667, 0.4407], ["Si", 0.8333, 0.0, 0.4407], ["Si", 0.6667, 0.1667, 0.4407], ["Si", 0.8333, 0.5, 0.4407], ["Si", 0.0, 0.8333, 0.4407], ["Si", 0.0, 0.3333, 0.4407], ["C", 1.0, 0.5, 0.4269], ["C", 0.1667, 0.8333, 0.4269], ["C", 0.0, 0.0, 0.4269], ["C", 0.1667, 0.3333, 0.4269], ["C", 0.3333, 0.6667, 0.4269], ["C", 0.3333, 0.1667, 0.4269], ["C", 0.5, 0.5, 0.4269], ["C", 0.6667, 0.8333, 0.4269], ["C", 0.5, 1.0, 0.4269], ["C", 0.6667, 0.3333, 0.4269], ["C", 0.8333, 0.6667, 0.4269], ["C", 0.8333, 0.1667, 0.4269], ["Si", 1.0, 0.5, 0.3849], ["Si", 0.1667, 0.8333, 0.3849], ["Si", 0.0, 0.0, 0.3849], ["Si", 0.1667, 0.3333, 0.3849], ["Si", 0.3333, 0.6667, 0.3849], ["Si", 0.3333, 0.1667, 0.3849], ["Si", 0.5, 0.5, 0.3849], ["Si", 0.6667, 0.8333, 0.3849], ["Si", 0.5, 1.0, 0.3849], ["Si", 0.6667, 0.3333, 0.3849], ["Si", 0.8333, 0.6667, 0.3849], ["Si", 0.8333, 0.1667, 0.3849], ["C", 0.1667, 0.6667, 0.3708], ["C", 0.3333, 0.0, 0.3708], ["C", 0.1667, 0.1667, 0.3708], ["C", 0.3333, 0.5, 0.3708], ["C", 0.5, 0.8333, 0.3708], ["C", 0.5, 0.3333, 0.3708], ["C", 0.6667, 0.6667, 0.3708], ["C", 0.8333, 0.0, 0.3708], ["C", 0.6667, 0.1667, 0.3708], ["C", 0.8333, 0.5, 0.3708], ["C", 0.0, 0.8333, 0.3708], ["C", 0.0, 0.3333, 0.3708], ["H", 0.1667, 0.6667, 0.3471], ["H", 0.3333, 0.0, 0.3471], ["H", 0.1667, 0.1667, 0.3471], ["H", 0.3333, 0.5, 0.3471], ["H", 0.5, 0.8333, 0.3471], ["H", 0.5, 0.3333, 0.3471], ["H", 0.6667, 0.6667, 0.3471], ["H", 0.8333, 0.0, 0.3471], ["H", 0.6667, 0.1667, 0.3471], ["H", 0.8333, 0.5, 0.3471], ["H", 0.0, 0.8333, 0.3471], ["H", 0.0, 0.3333, 0.3471], ["Si", 0.0004, 0.5022, 0.001], ["Si", 0.1665, 0.8361, 0.0017], ["Si", 0.0021, 0.0038, 0.0009], ["Si", 0.1679, 0.3351, 0.9996], ["Si", 0.3321, 0.6684, 0.0015], ["Si", 0.338, 0.1702, 0.9998], ["Si", 0.5046, 0.502, 0.9994], ["Si", 0.6662, 0.8359, 0.9983], ["Si", 0.4988, 0.0011, 0.9985], ["Si", 0.6692, 0.3336, 0.999], ["Si", 0.8321, 0.6693, 0.9991], ["Si", 0.8296, 0.1656, 0.9996], ["C", 0.1663, 0.668, 0.0151], ["C", 0.3338, 0.0015, 0.0139], ["C", 0.169, 0.17, 0.0139], ["C", 0.335, 0.5017, 0.0132], ["C", 0.4997, 0.8342, 0.0132], ["C", 0.5035, 0.3361, 0.0138], ["C", 0.6672, 0.6703, 0.0136], ["C", 0.8328, 0.0006, 0.0136], ["C", 0.6649, 0.1661, 0.0138], ["C", 0.8349, 0.5031, 0.0134], ["C", 0.9993, 0.8351, 0.0139], ["C", 0.9998, 0.3343, 0.0131], ["Si", 0.1665, 0.6667, 0.0566], ["Si", 0.3338, 0.0006, 0.0558], ["Si", 0.1671, 0.1674, 0.0559], ["Si", 0.334, 0.5001, 0.0557], ["Si", 0.5004, 0.8337, 0.0555], ["Si", 0.5009, 0.3337, 0.0556], ["Si", 0.6668, 0.6675, 0.0555], ["Si", 0.8328, 0.9998, 0.0556], ["Si", 0.666, 0.1664, 0.0555], ["Si", 0.8333, 0.5005, 0.0556], ["Si", 0.9997, 0.8335, 0.056], ["Si", 0.9997, 0.3333, 0.0557], ["C", 0.1667, 0.5, 0.0698], ["C", 0.3333, 0.8333, 0.0698], ["C", 0.1667, 1.0, 0.0698], ["C", 0.3333, 0.3333, 0.0698], ["C", 0.5, 0.6667, 0.0698], ["C", 0.5, 0.1667, 0.0698], ["C", 0.6667, 0.5, 0.0698], ["C", 0.8333, 0.8333, 0.0698], ["C", 0.6667, 1.0, 0.0698], ["C", 0.8333, 0.3333, 0.0698], ["C", 0.0, 0.6667, 0.0698], ["C", 0.0, 0.1667, 0.0698], ["Si", 0.1667, 0.5, 0.1118], ["Si", 0.3333, 0.8333, 0.1118], ["Si", 0.1667, 1.0, 0.1118], ["Si", 0.3333, 0.3333, 0.1118], ["Si", 0.5, 0.6667, 0.1118], ["Si", 0.5, 0.1667, 0.1118], ["Si", 0.6667, 0.5, 0.1118], ["Si", 0.8333, 0.8333, 0.1118], ["Si", 0.6667, 1.0, 0.1118], ["Si", 0.8333, 0.3333, 0.1118], ["Si", 0.0, 0.6667, 0.1118], ["Si", 0.0, 0.1667, 0.1118], ["C", 0.1667, 0.6667, 0.1258], ["C", 0.3333, 0.0, 0.1258], ["C", 0.1667, 0.1667, 0.1258], ["C", 0.3333, 0.5, 0.1258], ["C", 0.5, 0.8333, 0.1258], ["C", 0.5, 0.3333, 0.1258], ["C", 0.6667, 0.6667, 0.1258], ["C", 0.8333, 0.0, 0.1258], ["C", 0.6667, 0.1667, 0.1258], ["C", 0.8333, 0.5, 0.1258], ["C", 0.0, 0.8333, 0.1258], ["C", 0.0, 0.3333, 0.1258], ["Si", 0.1667, 0.6667, 0.1677], ["Si", 0.3333, 0.0, 0.1677], ["Si", 0.1667, 0.1667, 0.1677], ["Si", 0.3333, 0.5, 0.1677], ["Si", 0.5, 0.8333, 0.1677], ["Si", 0.5, 0.3333, 0.1677], ["Si", 0.6667, 0.6667, 0.1677], ["Si", 0.8333, 0.0, 0.1677], ["Si", 0.6667, 0.1667, 0.1677], ["Si", 0.8333, 0.5, 0.1677], ["Si", 0.0, 0.8333, 0.1677], ["Si", 0.0, 0.3333, 0.1677], ["C", 1.0, 0.5, 0.1816], ["C", 0.1667, 0.8333, 0.1816], ["C", 0.0, 0.0, 0.1816], ["C", 0.1667, 0.3333, 0.1816], ["C", 0.3333, 0.6667, 0.1816], ["C", 0.3333, 0.1667, 0.1816], ["C", 0.5, 0.5, 0.1816], ["C", 0.6667, 0.8333, 0.1816], ["C", 0.5, 1.0, 0.1816], ["C", 0.6667, 0.3333, 0.1816], ["C", 0.8333, 0.6667, 0.1816], ["C", 0.8333, 0.1667, 0.1816], ["Si", 1.0, 0.5, 0.2236], ["Si", 0.1667, 0.8333, 0.2236], ["Si", 0.0, 0.0, 0.2236], ["Si", 0.1667, 0.3333, 0.2236], ["Si", 0.3333, 0.6667, 0.2236], ["Si", 0.3333, 0.1667, 0.2236], ["Si", 0.5, 0.5, 0.2236], ["Si", 0.6667, 0.8333, 0.2236], ["Si", 0.5, 1.0, 0.2236], ["Si", 0.6667, 0.3333, 0.2236], ["Si", 0.8333, 0.6667, 0.2236], ["Si", 0.8333, 0.1667, 0.2236], ["C", 0.1667, 0.6667, 0.2376], ["C", 0.3333, 0.0, 0.2376], ["C", 0.1667, 0.1667, 0.2376], ["C", 0.3333, 0.5, 0.2376], ["C", 0.5, 0.8333, 0.2376], ["C", 0.5, 0.3333, 0.2376], ["C", 0.6667, 0.6667, 0.2376], ["C", 0.8333, 0.0, 0.2376], ["C", 0.6667, 0.1667, 0.2376], ["C", 0.8333, 0.5, 0.2376], ["C", 0.0, 0.8333, 0.2376], ["C", 0.0, 0.3333, 0.2376], ["H", 0.1667, 0.6667, 0.2614], ["H", 0.3333, 0.0, 0.2614], ["H", 0.1667, 0.1667, 0.2614], ["H", 0.3333, 0.5, 0.2614], ["H", 0.5, 0.8333, 0.2614], ["H", 0.5, 0.3333, 0.2614], ["H", 0.6667, 0.6667, 0.2614], ["H", 0.8333, 0.0, 0.2614], ["H", 0.6667, 0.1667, 0.2614], ["H", 0.8333, 0.5, 0.2614], ["H", 0.0, 0.8333, 0.2614], ["H", 0.0, 0.3333, 0.2614], ["Dy", 0.11, 0.2763, 0.739], ["O", 0.8509, 0.6802, 0.6454], ["O", 0.4147, 0.1712, 0.7726], ["O", 0.2015, 0.8607, 0.643], ["O", 0.2328, 0.9685, 0.8305], ["Dy", 0.6046, 0.7927, 0.7366], ["O", 0.2468, 0.2719, 0.8397], ["O", 0.0635, 0.9909, 0.901], ["O", 0.0933, 0.6261, 0.8568], ["O", 0.609, 0.3634, 0.8386], ["Dy", 0.0383, 0.7782, 0.8868], ["O", 0.7429, 0.2204, 0.7802], ["O", 0.272, 0.3452, 0.7776], ["O", 0.1674, 0.6878, 0.9153], ["Dy", 0.1924, 0.6604, 0.7433], ["O", 0.832, 0.6894, 0.9052], ["O", 0.2388, 0.7596, 0.7007], ["O", 0.893, 0.9673, 0.8341], ["O", 0.9204, 0.7301, 0.845], ["O", 0.9291, 0.4735, 0.7452], ["O", 0.1249, 0.806, 0.7643], ["O", 0.6059, 0.4217, 0.7047], ["Dy", 0.9414, 0.3093, 0.9294], ["O", 0.1714, 0.3384, 0.9628], ["O", 0.4948, 0.66, 0.6986], ["O", 0.8255, 0.1647, 0.9636], ["Dy", 0.6835, 0.6331, 0.6784], ["Dy", 0.4689, 0.4538, 0.8566], ["Dy", 0.3262, 0.7257, 0.8755], ["Dy", 0.1839, 0.1605, 0.9356], ["O", 0.0253, 0.0675, 0.7695], ["Dy", 0.0116, 0.1396, 0.8718], ["O", 0.495, 0.9931, 0.9628], ["Dy", 0.5607, 0.221, 0.6742], ["O", 0.8931, 0.4903, 0.8033], ["O", 0.8258, 0.3908, 0.9012], ["Dy", 0.2246, 0.1318, 0.7979], ["O", 0.6569, 0.8237, 0.6467], ["Dy", 0.458, 0.3779, 0.746], ["O", 0.4982, 0.9593, 0.814], ["Dy", 0.6903, 0.483, 0.9296], ["O", 0.5129, 0.0237, 0.6458], ["O", 0.328, 0.6497, 0.645], ["Dy", 0.5898, 0.9574, 0.9254], ["O", 0.3406, 0.1713, 0.9641], ["Dy", 0.4578, 0.0847, 0.8441], ["O", 0.8253, 0.6744, 0.9629], ["Dy", 0.431, 0.8327, 0.6755], ["Dy", 0.5251, 0.0385, 0.7671], ["O", 0.1039, 0.9373, 0.7027], ["O", 0.66, 0.6839, 0.8305], ["O", 0.6878, 0.3577, 0.6429], ["O", 0.9895, 0.1665, 0.6992], ["Dy", 0.481, 0.741, 0.8015], ["Dy", 0.6967, 0.5316, 0.7973], ["Si", 0.7733, 0.4548, 0.7228], ["Dy", 0.3221, 0.4813, 0.6773], ["O", 0.0241, 0.5216, 0.9628], ["O", 0.1372, 0.3148, 0.9057], ["Dy", 0.0992, 0.741, 0.8104], ["Dy", 0.9744, 0.8585, 0.7418], ["O", 0.4198, 0.8046, 0.7566], ["O", 0.3052, 0.6627, 0.9638], ["O", 0.8286, 0.0619, 0.9068], ["O", 0.3548, 0.1796, 0.647], ["O", 0.6836, 0.9233, 0.7785], ["O", 0.5534, 0.5979, 0.7701], ["O", 0.8733, 0.7655, 0.7929], ["Dy", 0.7977, 0.9951, 0.6781], ["O", 0.9812, 0.9956, 0.6457], ["O", 0.5009, 0.5002, 0.6463], ["O", 0.7924, 0.8311, 0.7106], ["O", 0.6837, 0.342, 0.9634], ["O", 0.8703, 0.6233, 0.7106], ["O", 0.1614, 0.8142, 0.9649], ["Si", 0.8352, 0.7974, 0.8268], ["O", 0.6891, 0.4297, 0.7557], ["Dy", 0.3664, 0.5158, 0.9315], ["O", 0.4537, 0.9626, 0.8824], ["Dy", 0.8728, 0.4265, 0.8542], ["O", 0.228, 0.6331, 0.7966], ["O", 0.6678, 0.8451, 0.9615], ["Dy", 0.9657, 0.3517, 0.6775], ["O", 0.4803, 0.4314, 0.9032], ["O", 0.0098, 0.0071, 0.9642], ["O", 0.01, 0.3348, 0.7789], ["Dy", 0.8623, 0.0983, 0.7972], ["Dy", 0.0529, 0.7376, 0.6757], ["O", 0.6119, 0.9753, 0.7067], ["Si", 0.8837, 0.382, 0.7758], ["O", 0.4662, 0.7237, 0.9093], ["Dy", 0.1785, 0.4251, 0.816], ["O", 0.0111, 0.5248, 0.6463], ["O", 0.1544, 0.3241, 0.6467], ["O", 0.1512, 0.4645, 0.711], ["O", 0.772, 0.3222, 0.703], ["O", 0.2948, 0.299, 0.7102], ["Dy", 0.1605, 0.1197, 0.6756], ["O", 0.9561, 0.2773, 0.8409], ["Dy", 0.8455, 0.8638, 0.9324], ["Si", 0.1662, 0.6775, 0.9507], ["O", 0.3722, 0.5922, 0.8436], ["O", 0.8309, 0.1732, 0.646], ["O", 0.5113, 0.5059, 0.963]]}, "structure_after_r2scan": {"lattice_angstrom": [[9.228, 5.328, 0.0], [-9.228, 5.328, 0.0], [0.0, 0.0, 45.038]], "sites_fractional": [["Si", 0.0012, 0.5045, 0.6093], ["Si", 0.1705, 0.8416, 0.6078], ["Si", 0.9922, 0.9957, 0.609], ["Si", 0.1614, 0.3285, 0.6093], ["Si", 0.3293, 0.6605, 0.6091], ["Si", 0.3383, 0.1691, 0.6094], ["Si", 0.4996, 0.498, 0.6089], ["Si", 0.6621, 0.8287, 0.6097], ["Si", 0.5, 0.0014, 0.6092], ["Si", 0.6707, 0.3387, 0.6069], ["Si", 0.8371, 0.6688, 0.6086], ["Si", 0.8293, 0.165, 0.6092], ["C", 0.1675, 0.6695, 0.5952], ["C", 0.3373, 0.0043, 0.5942], ["C", 0.1654, 0.1636, 0.5962], ["C", 0.3307, 0.4954, 0.5951], ["C", 0.497, 0.8314, 0.5959], ["C", 0.5009, 0.3344, 0.5943], ["C", 0.6668, 0.6657, 0.5954], ["C", 0.8281, 0.9981, 0.595], ["C", 0.666, 0.1673, 0.5948], ["C", 0.8369, 0.5036, 0.594], ["C", 0.0001, 0.8351, 0.5942], ["C", 0.9977, 0.3336, 0.5957], ["Si", 0.1667, 0.6671, 0.553], ["Si", 0.3344, 0.0011, 0.5526], ["Si", 0.1666, 0.1659, 0.5533], ["Si", 0.3327, 0.4988, 0.5529], ["Si", 0.4993, 0.833, 0.5532], ["Si", 0.4997, 0.3333, 0.5526], ["Si", 0.6668, 0.6665, 0.553], ["Si", 0.832, 0.9994, 0.553], ["Si", 0.6664, 0.1664, 0.5527], ["Si", 0.8344, 0.501, 0.5524], ["Si", 0.9998, 0.8336, 0.5526], ["Si", 0.9994, 0.3335, 0.5531], ["C", 0.1667, 0.5, 0.5387], ["C", 0.3333, 0.8333, 0.5387], ["C", 0.1667, 1.0, 0.5387], ["C", 0.3333, 0.3333, 0.5387], ["C", 0.5, 0.6667, 0.5387], ["C", 0.5, 0.1667, 0.5387], ["C", 0.6667, 0.5, 0.5387], ["C", 0.8333, 0.8333, 0.5387], ["C", 0.6667, 1.0, 0.5387], ["C", 0.8333, 0.3333, 0.5387], ["C", 0.0, 0.6667, 0.5387], ["C", 0.0, 0.1667, 0.5387], ["Si", 0.1667, 0.5, 0.4967], ["Si", 0.3333, 0.8333, 0.4967], ["Si", 0.1667, 1.0, 0.4967], ["Si", 0.3333, 0.3333, 0.4967], ["Si", 0.5, 0.6667, 0.4967], ["Si", 0.5, 0.1667, 0.4967], ["Si", 0.6667, 0.5, 0.4967], ["Si", 0.8333, 0.8333, 0.4967], ["Si", 0.6667, 1.0, 0.4967], ["Si", 0.8333, 0.3333, 0.4967], ["Si", 0.0, 0.6667, 0.4967], ["Si", 0.0, 0.1667, 0.4967], ["C", 0.1667, 0.6667, 0.4827], ["C", 0.3333, 0.0, 0.4827], ["C", 0.1667, 0.1667, 0.4827], ["C", 0.3333, 0.5, 0.4827], ["C", 0.5, 0.8333, 0.4827], ["C", 0.5, 0.3333, 0.4827], ["C", 0.6667, 0.6667, 0.4827], ["C", 0.8333, 0.0, 0.4827], ["C", 0.6667, 0.1667, 0.4827], ["C", 0.8333, 0.5, 0.4827], ["C", 0.0, 0.8333, 0.4827], ["C", 0.0, 0.3333, 0.4827], ["Si", 0.1667, 0.6667, 0.4407], ["Si", 0.3333, 0.0, 0.4407], ["Si", 0.1667, 0.1667, 0.4407], ["Si", 0.3333, 0.5, 0.4407], ["Si", 0.5, 0.8333, 0.4407], ["Si", 0.5, 0.3333, 0.4407], ["Si", 0.6667, 0.6667, 0.4407], ["Si", 0.8333, 0.0, 0.4407], ["Si", 0.6667, 0.1667, 0.4407], ["Si", 0.8333, 0.5, 0.4407], ["Si", 0.0, 0.8333, 0.4407], ["Si", 0.0, 0.3333, 0.4407], ["C", 1.0, 0.5, 0.4269], ["C", 0.1667, 0.8333, 0.4269], ["C", 0.0, 0.0, 0.4269], ["C", 0.1667, 0.3333, 0.4269], ["C", 0.3333, 0.6667, 0.4269], ["C", 0.3333, 0.1667, 0.4269], ["C", 0.5, 0.5, 0.4269], ["C", 0.6667, 0.8333, 0.4269], ["C", 0.5, 1.0, 0.4269], ["C", 0.6667, 0.3333, 0.4269], ["C", 0.8333, 0.6667, 0.4269], ["C", 0.8333, 0.1667, 0.4269], ["Si", 1.0, 0.5, 0.3849], ["Si", 0.1667, 0.8333, 0.3849], ["Si", 0.0, 0.0, 0.3849], ["Si", 0.1667, 0.3333, 0.3849], ["Si", 0.3333, 0.6667, 0.3849], ["Si", 0.3333, 0.1667, 0.3849], ["Si", 0.5, 0.5, 0.3849], ["Si", 0.6667, 0.8333, 0.3849], ["Si", 0.5, 1.0, 0.3849], ["Si", 0.6667, 0.3333, 0.3849], ["Si", 0.8333, 0.6667, 0.3849], ["Si", 0.8333, 0.1667, 0.3849], ["C", 0.1667, 0.6667, 0.3708], ["C", 0.3333, 0.0, 0.3708], ["C", 0.1667, 0.1667, 0.3708], ["C", 0.3333, 0.5, 0.3708], ["C", 0.5, 0.8333, 0.3708], ["C", 0.5, 0.3333, 0.3708], ["C", 0.6667, 0.6667, 0.3708], ["C", 0.8333, 0.0, 0.3708], ["C", 0.6667, 0.1667, 0.3708], ["C", 0.8333, 0.5, 0.3708], ["C", 0.0, 0.8333, 0.3708], ["C", 0.0, 0.3333, 0.3708], ["H", 0.1667, 0.6667, 0.3471], ["H", 0.3333, 0.0, 0.3471], ["H", 0.1667, 0.1667, 0.3471], ["H", 0.3333, 0.5, 0.3471], ["H", 0.5, 0.8333, 0.3471], ["H", 0.5, 0.3333, 0.3471], ["H", 0.6667, 0.6667, 0.3471], ["H", 0.8333, 0.0, 0.3471], ["H", 0.6667, 0.1667, 0.3471], ["H", 0.8333, 0.5, 0.3471], ["H", 0.0, 0.8333, 0.3471], ["H", 0.0, 0.3333, 0.3471], ["Si", 0.0, 0.5003, 0.0016], ["Si", 0.1665, 0.834, 0.0013], ["Si", 0.0009, 0.0004, 0.0005], ["Si", 0.1669, 0.3323, 0.9992], ["Si", 0.3323, 0.6666, 0.0014], ["Si", 0.3371, 0.1681, 0.9991], ["Si", 0.5054, 0.5, 0.9995], ["Si", 0.6647, 0.8324, 0.9984], ["Si", 0.499, 0.9991, 0.998], ["Si", 0.6704, 0.3311, 0.9991], ["Si", 0.8314, 0.6656, 0.9991], ["Si", 0.8296, 0.1624, 0.9991], ["C", 0.1665, 0.6665, 0.0149], ["C", 0.3336, 1.0, 0.0133], ["C", 0.1681, 0.1674, 0.0135], ["C", 0.335, 0.4997, 0.0127], ["C", 0.4993, 0.8325, 0.0131], ["C", 0.5035, 0.3335, 0.0134], ["C", 0.6671, 0.6679, 0.0136], ["C", 0.8324, 0.998, 0.0133], ["C", 0.6653, 0.1637, 0.0136], ["C", 0.8347, 0.5009, 0.0137], ["C", 0.9994, 0.8326, 0.0136], ["C", 0.9995, 0.3323, 0.0129], ["Si", 0.1666, 0.6667, 0.0566], ["Si", 0.3338, 0.0004, 0.0555], ["Si", 0.167, 0.1669, 0.0556], ["Si", 0.3339, 0.4998, 0.0556], ["Si", 0.5003, 0.8334, 0.0555], ["Si", 0.5008, 0.3332, 0.0554], ["Si", 0.6667, 0.6671, 0.0555], ["Si", 0.8326, 0.9993, 0.0555], ["Si", 0.6659, 0.1658, 0.0554], ["Si", 0.8333, 0.5001, 0.0558], ["Si", 0.9995, 0.8331, 0.0558], ["Si", 0.9995, 0.3326, 0.0556], ["C", 0.1667, 0.5, 0.0698], ["C", 0.3333, 0.8333, 0.0698], ["C", 0.1667, 1.0, 0.0698], ["C", 0.3333, 0.3333, 0.0698], ["C", 0.5, 0.6667, 0.0698], ["C", 0.5, 0.1667, 0.0698], ["C", 0.6667, 0.5, 0.0698], ["C", 0.8333, 0.8333, 0.0698], ["C", 0.6667, 1.0, 0.0698], ["C", 0.8333, 0.3333, 0.0698], ["C", 0.0, 0.6667, 0.0698], ["C", 0.0, 0.1667, 0.0698], ["Si", 0.1667, 0.5, 0.1118], ["Si", 0.3333, 0.8333, 0.1118], ["Si", 0.1667, 1.0, 0.1118], ["Si", 0.3333, 0.3333, 0.1118], ["Si", 0.5, 0.6667, 0.1118], ["Si", 0.5, 0.1667, 0.1118], ["Si", 0.6667, 0.5, 0.1118], ["Si", 0.8333, 0.8333, 0.1118], ["Si", 0.6667, 1.0, 0.1118], ["Si", 0.8333, 0.3333, 0.1118], ["Si", 0.0, 0.6667, 0.1118], ["Si", 0.0, 0.1667, 0.1118], ["C", 0.1667, 0.6667, 0.1258], ["C", 0.3333, 0.0, 0.1258], ["C", 0.1667, 0.1667, 0.1258], ["C", 0.3333, 0.5, 0.1258], ["C", 0.5, 0.8333, 0.1258], ["C", 0.5, 0.3333, 0.1258], ["C", 0.6667, 0.6667, 0.1258], ["C", 0.8333, 0.0, 0.1258], ["C", 0.6667, 0.1667, 0.1258], ["C", 0.8333, 0.5, 0.1258], ["C", 0.0, 0.8333, 0.1258], ["C", 0.0, 0.3333, 0.1258], ["Si", 0.1667, 0.6667, 0.1677], ["Si", 0.3333, 0.0, 0.1677], ["Si", 0.1667, 0.1667, 0.1677], ["Si", 0.3333, 0.5, 0.1677], ["Si", 0.5, 0.8333, 0.1677], ["Si", 0.5, 0.3333, 0.1677], ["Si", 0.6667, 0.6667, 0.1677], ["Si", 0.8333, 0.0, 0.1677], ["Si", 0.6667, 0.1667, 0.1677], ["Si", 0.8333, 0.5, 0.1677], ["Si", 0.0, 0.8333, 0.1677], ["Si", 0.0, 0.3333, 0.1677], ["C", 1.0, 0.5, 0.1816], ["C", 0.1667, 0.8333, 0.1816], ["C", 0.0, 0.0, 0.1816], ["C", 0.1667, 0.3333, 0.1816], ["C", 0.3333, 0.6667, 0.1816], ["C", 0.3333, 0.1667, 0.1816], ["C", 0.5, 0.5, 0.1816], ["C", 0.6667, 0.8333, 0.1816], ["C", 0.5, 1.0, 0.1816], ["C", 0.6667, 0.3333, 0.1816], ["C", 0.8333, 0.6667, 0.1816], ["C", 0.8333, 0.1667, 0.1816], ["Si", 1.0, 0.5, 0.2236], ["Si", 0.1667, 0.8333, 0.2236], ["Si", 0.0, 0.0, 0.2236], ["Si", 0.1667, 0.3333, 0.2236], ["Si", 0.3333, 0.6667, 0.2236], ["Si", 0.3333, 0.1667, 0.2236], ["Si", 0.5, 0.5, 0.2236], ["Si", 0.6667, 0.8333, 0.2236], ["Si", 0.5, 1.0, 0.2236], ["Si", 0.6667, 0.3333, 0.2236], ["Si", 0.8333, 0.6667, 0.2236], ["Si", 0.8333, 0.1667, 0.2236], ["C", 0.1667, 0.6667, 0.2376], ["C", 0.3333, 0.0, 0.2376], ["C", 0.1667, 0.1667, 0.2376], ["C", 0.3333, 0.5, 0.2376], ["C", 0.5, 0.8333, 0.2376], ["C", 0.5, 0.3333, 0.2376], ["C", 0.6667, 0.6667, 0.2376], ["C", 0.8333, 0.0, 0.2376], ["C", 0.6667, 0.1667, 0.2376], ["C", 0.8333, 0.5, 0.2376], ["C", 0.0, 0.8333, 0.2376], ["C", 0.0, 0.3333, 0.2376], ["H", 0.1667, 0.6667, 0.2614], ["H", 0.3333, 0.0, 0.2614], ["H", 0.1667, 0.1667, 0.2614], ["H", 0.3333, 0.5, 0.2614], ["H", 0.5, 0.8333, 0.2614], ["H", 0.5, 0.3333, 0.2614], ["H", 0.6667, 0.6667, 0.2614], ["H", 0.8333, 0.0, 0.2614], ["H", 0.6667, 0.1667, 0.2614], ["H", 0.8333, 0.5, 0.2614], ["H", 0.0, 0.8333, 0.2614], ["H", 0.0, 0.3333, 0.2614], ["Dy", 0.1039, 0.2538, 0.738], ["O", 0.8495, 0.6739, 0.6451], ["O", 0.4054, 0.1391, 0.7708], ["O", 0.1809, 0.8672, 0.6435], ["O", 0.2214, 0.938, 0.8291], ["Dy", 0.5989, 0.7606, 0.7371], ["O", 0.2507, 0.2491, 0.8376], ["O", 0.0515, 0.9685, 0.901], ["O", 0.0807, 0.598, 0.8568], ["O", 0.6, 0.3377, 0.8377], ["Dy", 0.0231, 0.7525, 0.8868], ["O", 0.7349, 0.1896, 0.7794], ["O", 0.2639, 0.3159, 0.7767], ["O", 0.1592, 0.6701, 0.9152], ["Dy", 0.1837, 0.634, 0.7427], ["O", 0.8171, 0.6696, 0.9047], ["O", 0.2363, 0.7428, 0.7007], ["O", 0.8794, 0.9361, 0.8337], ["O", 0.9075, 0.6984, 0.8447], ["O", 0.92, 0.4436, 0.7444], ["O", 0.1148, 0.7769, 0.7637], ["O", 0.601, 0.4059, 0.7044], ["Dy", 0.942, 0.317, 0.9314], ["O", 0.169, 0.3338, 0.9622], ["O", 0.4908, 0.6474, 0.6971], ["O", 0.8284, 0.1582, 0.963], ["Dy", 0.6806, 0.6156, 0.6774], ["Dy", 0.4598, 0.4281, 0.8568], ["Dy", 0.3142, 0.7006, 0.8747], ["Dy", 0.1758, 0.148, 0.9344], ["O", 0.0168, 0.04, 0.7686], ["Dy", 0.9772, 0.104, 0.8736], ["O", 0.4943, 0.9885, 0.9623], ["Dy", 0.5556, 0.2096, 0.6731], ["O", 0.8827, 0.4609, 0.8026], ["O", 0.8178, 0.3771, 0.901], ["Dy", 0.2166, 0.1031, 0.7967], ["O", 0.6512, 0.817, 0.6465], ["Dy", 0.449, 0.3463, 0.7456], ["O", 0.484, 0.9267, 0.8122], ["Dy", 0.6775, 0.4688, 0.9303], ["O", 0.5038, 0.0083, 0.6463], ["O", 0.3228, 0.6407, 0.6453], ["Dy", 0.5764, 0.9328, 0.925], ["O", 0.3384, 0.1719, 0.9632], ["Dy", 0.4458, 0.0555, 0.842], ["O", 0.8228, 0.6648, 0.9629], ["Dy", 0.4333, 0.8172, 0.6768], ["Dy", 0.5217, 0.0062, 0.7643], ["O", 0.0943, 0.9149, 0.703], ["O", 0.6472, 0.6532, 0.83], ["O", 0.6826, 0.3538, 0.6428], ["O", 0.9876, 0.1497, 0.6979], ["Dy", 0.4675, 0.7121, 0.8013], ["Dy", 0.6855, 0.4999, 0.797], ["Si", 0.7672, 0.4323, 0.7223], ["Dy", 0.3193, 0.4611, 0.6766], ["O", 0.0235, 0.5185, 0.9631], ["O", 0.1076, 0.2859, 0.9053], ["Dy", 0.0876, 0.711, 0.8098], ["Dy", 0.9651, 0.8312, 0.7414], ["O", 0.4101, 0.7683, 0.7563], ["O", 0.3054, 0.6599, 0.9635], ["O", 0.8014, 0.0169, 0.9055], ["O", 0.3538, 0.1777, 0.6465], ["O", 0.6732, 0.8961, 0.7781], ["O", 0.5453, 0.5666, 0.769], ["O", 0.8618, 0.7348, 0.7926], ["Dy", 0.791, 0.9805, 0.6788], ["O", 0.9716, 0.9887, 0.6452], ["O", 0.4987, 0.4941, 0.6455], ["O", 0.7862, 0.8106, 0.7096], ["O", 0.691, 0.338, 0.9636], ["O", 0.8662, 0.6025, 0.7108], ["O", 0.161, 0.8105, 0.9642], ["Si", 0.8224, 0.7662, 0.8265], ["O", 0.6806, 0.3993, 0.755], ["Dy", 0.3615, 0.5012, 0.9327], ["O", 0.4406, 0.9357, 0.8804], ["Dy", 0.8625, 0.4006, 0.8539], ["O", 0.2159, 0.6024, 0.7965], ["O", 0.6615, 0.8344, 0.9615], ["Dy", 0.9643, 0.3373, 0.6764], ["O", 0.4592, 0.4035, 0.904], ["O", 0.0059, 0.0, 0.9636], ["O", 0.0017, 0.307, 0.7784], ["Dy", 0.8556, 0.0693, 0.7966], ["Dy", 0.0492, 0.717, 0.6753], ["O", 0.6057, 0.9563, 0.7105], ["Si", 0.8739, 0.3523, 0.7753], ["O", 0.454, 0.7022, 0.9089], ["Dy", 0.1692, 0.393, 0.8159], ["O", 0.0066, 0.5146, 0.6462], ["O", 0.1472, 0.3163, 0.6462], ["O", 0.1477, 0.4446, 0.7107], ["O", 0.7658, 0.3037, 0.7012], ["O", 0.2886, 0.2764, 0.7094], ["Dy", 0.1541, 0.0931, 0.6744], ["O", 0.9428, 0.2477, 0.8402], ["Dy", 0.8386, 0.8478, 0.9329], ["Si", 0.1657, 0.6729, 0.9508], ["O", 0.36, 0.5635, 0.8434], ["O", 0.8225, 0.1607, 0.6461], ["O", 0.5145, 0.5032, 0.9628]]}, "definitions": "The barrier for holes is the channel's valence edge less the insulator's, and that for electrons is the insulator's conduction edge less the channel's. By our own rule, the glass's valence edge passes over one filled level for every 20 anions, which in oxides usually puts it 0.2 to 0.7 eV under the highest, and with nitrogen can put it further. Its conduction edge passes over up to as many empty levels that are spread over fewer than ten atoms.", "run_times": ["r²SCAN and HSE06 on the channel's crystal in our DFT code (8 atoms): 8 s on 16 vCPUs (Intel Xeon).", "melt, quench and vibrations of the glass with PET-MAD, 6 runs (102 atoms): 1,871 to 2,344 s each on 4 vCPUs (AMD EPYC, Intel Xeon).", "r²SCAN relaxation of the glass in our DFT code, 6 runs (102 atoms): 235 to 372 s each on 16 vCPUs (AMD EPYC, Intel Xeon).", "levels of the glass in our DFT code, once with HSE06 and twice with dielectric-dependent PBE0, 6 runs (102 atoms): 291 to 630 s each on 16 vCPUs (AMD EPYC, Intel Xeon).", "melt and quench of the insulator on the channel with PET-MAD, 10 runs (272 atoms): 1,136 to 2,006 s each on 16 vCPUs (AMD EPYC).", "r²SCAN relaxation of the stack in our DFT code, 10 runs (368 atoms): 207 to 500 s each on 16 vCPUs (Intel Xeon)."]}